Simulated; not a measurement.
{"formula": "Mn2RhIr", "space_group": "I4/mmm", "property": "optical response and colour of a metal", "method": {"name": "r²SCAN", "program": "dft", "known_error": "In our tests on 21 metals, its reflectance near 633 nm missed the measured one by 4 percentage points in the median, but by 19 to 28 in copper, TiN and AuAl₂, and in an earlier test by 38 in VN."}, "notes": ["The spectrum is that of independent particles, without local fields or spin–orbit coupling. The free electrons' damping isn't calculated, but taken as 0.1 eV. The transitions between bands are smeared by 0.1 eV, and their lifetimes, which would smooth peaks and dips, are left out.", "A reflectance is a flat surface's at normal incidence, and the colour is that of its mirror reflection in daylight. They and ε are means over polarisations. The film is free-standing and has that mean ε, and the sunlight is AM1.5G. The sphere is far smaller than the wavelength, and a value for a range is a mean over photon energy.", "These are the figures of the magnetic order that is given, and can change much with that order. The plasma energy and colour can be far off if the moments are false.", "The lowest plasmon is taken as the first energy at which ε₁ rises through zero with an ε₂ under 2, or under 5 if that zero is sharp. The strongest peak of energy loss can lie far higher. Over 8 eV ε₁ often grazes zero, so the plasmon can be many eV wide, and another zero could have counted. Its energy hasn't been tested against measurement.", "The remaining notes are on the crystal's structure and ground state.", "r²SCAN can give a metal moments that are too large, or that the real one lacks, and can choose the wrong order.", "r²SCAN's large moments on Mn made several metals' volumes over 5% too large in our tests."], "caution": "The crystal's structure or ground state is in some doubt; see the notes after the results.", "structure": {"cell": {"a": 3.889, "c": 7.168}, "sites": [["Mn", "4d", 0, 0.5, 0.25], ["Rh", "2a", 0, 0, 0], ["Ir", "2b", 0, 0, 0.5]], "relaxed_in": "r²SCAN", "starting_structure": "a calculated one from the Materials Project"}, "values": {"unscreened_plasma_energy_of_free_electrons_eV": 4.82, "least_unscreened_plasma_energy_over_polarisations_eV": 3.8, "polarisation_of_plasmon_and_onset": "across c", "lowest_plasmon_eV": 22.63, "interband_onset_eV": null, "reflectance_percent": {"450 nm": 69, "550 nm": 64, "633 nm": 61, "650 nm": 61}, "permittivity_at_633_nm": {"ε1": 13, "ε2": 41}, "interband_ε2": {"0.5 eV": 34, "0.75 eV": 43, "1 eV": 30, "1.25 eV": 30, "1.5 eV": 35, "2 eV": 42, "3 eV": 26, "5 eV": 6.4}, "colour_CIELAB": {"L*": 84, "a*": -1, "b*": -4, "C*": 4}, "sunlight_absorbed_by_an_opaque_piece_percent": 37, "daylight_through_a_10_nm_film_percent": 9, "width_of_hyperbolic_range_eV": 0.0, "absorption_of_a_small_sphere_in_water_um2_per_um3": {"400 to 700 nm": 6.8, "700 to 1350 nm": 3.3}, "mean_interband_ε2_from_800_to_2500_nm": 35}, "ground_state": {"method": "r²SCAN", "program": "dft", "energy_above_hull_meV_per_atom": 4, "magnetic_order": "antiferromagnetic"}, "notes_on_the_results": {"notes": ["The free electrons' plasma energy is 4.82 eV (5.3 across c and 3.8 along c). The plasmon is given for light polarised across c, where the crystal conducts best. That polarisation's ε₁ first rises through zero at 1.11 eV, but with an ε₂ of 31 that is too damped to count as a plasmon. The lowest zero that is sharp, or has little loss, is the plasmon at 22.63 eV.", "Up to 8 eV, the mean ε₂ of the transitions between bands has local peaks of 45 at 0.7 eV and 44 at 2.3 eV. For light polarised across c, the ε₂ of the transitions between bands is already over 1 at 0.3 eV, the lowest energy that is looked at, so no onset is given. A clear window, in which it stays under 1 just above the plasmon, is looked for only where the plasmon lies under 5 eV.", "At 633 nm, depending on the polarisation, it reflects 59% across c and 65% along c, a contrast of 6 points.", "The absorption of a small sphere of it in water has no strong, clear peak between 0.5 and 5 eV, but rises to 75 μm² per μm³ by 5 eV. The sphere's plasmon needs ε₁ near −3.5 and a small ε₂.", "From 0.64 eV to 1.11 eV, ε₁ is negative for one polarisation and positive for another, and that is the widest of several such stretches. But to count as hyperbolic it has to be larger in size than ε₂ in both, and no such range is 0.05 eV wide. Within that stretch it comes nearest at 0.80 eV, where ε is −16 + 53i across c and 14 + 26i along c.", "The remaining notes are on the crystal's structure and ground state.", "The crystal's relaxation began in space group Fm-3m with 4 atoms in the primitive cell, and didn't keep that symmetry.", "Against the structure on which the magnetic orders were first compared, the lowest one's relaxation strains the crystal by up to 17.0%."]}, "run_times": {"this_property": ["r²SCAN single point with independent-particle optics (8 atoms, 810 k-points, 405-point k-mesh for the optics, 141 bands, k·p interpolation between the k-points, spin-polarised): 3.2 min on 4 vCPUs (AMD EPYC)."]}}